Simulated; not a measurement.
{"formula": "Sr2SnTe3", "space_group": "Immm", "property": "Seebeck coefficient against doping and temperature", "of": {"carriers": "electrons"}, "method": {"name": "Boltzmann equation at a constant relaxation time, on HSE06's bands with spin–orbit coupling, as our own script fitted them to its levels and r²SCAN's", "program": "The DFT code and BoltzTraP2 26.3.1", "known_error": "In our only tests with gaps over 1 eV in r²SCAN, on three oxides and TiCoSb, whose gaps reach 2.2 eV, it fell short of all 14 measured coefficients, typically by a third."}, "notes": ["BoltzTraP2 interpolated the bands from 650 k-points that symmetry leaves distinct, and misses further points near the edges by about 1 meV.", "Each mass is that of one parabolic band with as many electrons and the same conductivity or Seebeck coefficient.", "While one sign of carrier conducts, the coefficient depends on how the relaxation time changes with energy, and not on its length. The second set of values has scattering in proportion to the density of states, which in doped crystals missed measurements by more, nearly always falling short, and sometimes had the wrong sign.", "The highest power factor is sought among the dopings of 10¹⁷ to 10²¹ per cm³ that give the coefficient the carriers' own sign, and leave the Fermi level within 0.5 eV of the gap.", "Doping only moves the Fermi level in the static crystal's bands, which is crude at 10²¹ per cm³. Phonon drag and polarons are left out, and whether the crystal can be so doped or so heated isn't calculated.", "The remaining notes are on the crystal's structure and ground state.", "The gap in r²SCAN+rVV10 is typically 20 to 30% too narrow, by our tests."], "caution": "Some of these results are doubtful; see the notes after them.", "values": {"net_doping_per_cm3": [1e+18, 1e+19, 1e+20, 1e+21], "seebeck_coefficient_microvolt_per_K": {"300 K": [-487, -291, -110, -23], "600 K": [-568, -371, -182, -42], "900 K": [-618, -420, -227, -58]}, "seebeck_coefficient_with_scattering_by_density_of_states_microvolt_per_K": {"300 K": [-445, -254, -89, -45], "600 K": [-528, -330, -141, -59], "900 K": [-577, -379, -188, -66]}, "seebeck_coefficient_by_axis_microvolt_per_K": {"a": {"300 K": [-468, -273, -92, 25], "600 K": [-536, -338, -144, 14], "900 K": [-572, -374, -177, -45]}, "b": {"300 K": [-488, -292, -110, -23], "600 K": [-570, -372, -183, -43], "900 K": [-619, -421, -228, -58]}, "c": {"300 K": [-398, -202, -86, 10], "600 K": [-556, -364, -221, -22], "900 K": [-643, -448, -265, -83]}}, "conductivity_over_relaxation_time_1e18_per_ohm_m_s": {"300 K": [0.18, 1.8, 17, 130], "600 K": [0.17, 1.7, 16, 120], "900 K": [0.15, 1.5, 15, 120]}, "conductivity_over_relaxation_time_by_axis_1e18_per_ohm_m_s": {"a": {"300 K": [0.021, 0.2, 1.7, 3.4], "600 K": [0.016, 0.16, 1.4, 3.5], "900 K": [0.012, 0.12, 1.1, 3.7]}, "b": {"300 K": [0.51, 5.1, 49, 370], "600 K": [0.48, 4.8, 47, 370], "900 K": [0.45, 4.5, 44, 350]}, "c": {"300 K": [0.0029, 0.025, 0.1, 1.8], "600 K": [0.0017, 0.016, 0.14, 1.7], "900 K": [0.0016, 0.016, 0.16, 1.7]}}, "undoped_seebeck_coefficient_microvolt_per_K": {"900 K": -391}, "undoped_seebeck_coefficient_with_scattering_by_density_of_states_microvolt_per_K": {"900 K": -733}, "undoped_seebeck_coefficient_by_axis_microvolt_per_K": {"a": {"900 K": -336}, "b": {"900 K": -403}, "c": {"900 K": 616}}, "undoped_conductivity_over_relaxation_time_1e18_per_ohm_m_s": {"900 K": 0.0025}, "undoped_conductivity_over_relaxation_time_by_axis_1e18_per_ohm_m_s": {"a": {"900 K": 0.0002}, "b": {"900 K": 0.0071}, "c": {"900 K": 7.7e-05}}, "undoped_carriers_of_each_sign_per_cm3": {"900 K": 1.1e+16}, "fermi_level_above_the_conduction_band_bottom_eV": {"300 K": [-0.08, -0.02, 0.07, 0.34], "600 K": [-0.22, -0.1, 0.04, 0.34], "900 K": [-0.38, -0.2, 0.0, 0.34]}, "conductivity_mass_in_electron_masses": {"300 K": [0.16, 0.16, 0.17, 0.22], "600 K": [0.17, 0.17, 0.18, 0.23], "900 K": [0.18, 0.18, 0.19, 0.24]}, "seebeck_mass_in_electron_masses": {"300 K": [0.95, 0.95, 0.87, 0.76], "600 K": [0.89, 0.89, 0.88, 0.71], "900 K": [0.88, 0.87, 0.87, 0.66]}, "highest_power_factor_over_relaxation_time_1e10_W_per_m_K2_s": {"300 K": 22, "600 K": 55, "900 K": 89}, "doping_at_that_power_factor_per_cm3": {"300 K": 5e+19, "600 K": 2e+20, "900 K": 3e+20}, "seebeck_coefficient_at_that_power_factor_microvolt_per_K": {"300 K": -158, "600 K": -141, "900 K": -157}, "gap_of_these_bands_eV": 1.56}, "structure": {"cell": {"a": 4.647, "b": 6.563, "c": 13.991}, "sites": [["Sr", "4i", 0, 0, 0.333], ["Sn", "2a", 0, 0, 0], ["Te", "2d", 0.5, 0, 0.5], ["Te", "4j", 0.5, 0, 0.1608]], "relaxed_in": "r²SCAN+rVV10", "starting_structure": "a calculated one from the Alexandria database"}, "ground_state": {"method": "r²SCAN+rVV10", "program": "dft", "energy_above_hull_meV_per_atom": 38, "magnetic_order": "none"}, "notes_on_the_results": {"notes": ["The bands are r²SCAN's, corrected by a fit to HSE06's own levels at 42 k-points. Near the edges the fit misses a point that is left out of it by about 2 meV, on average.", "The bands have a gap of 1.56 eV, against a gap of 1.31 eV in r²SCAN with spin–orbit coupling.", "Within 0.3 eV of their bottom, the conduction bands have minima at the zone-boundary point k = (0.5, 0.5, 0) (2 valleys) and at the zone-boundary point k = (0, 0.5, 0.5) (2 valleys, 0.17 eV higher). Here k is in the reciprocal axes of the conventional cell. Valleys with a barrier of under 15 meV between them count as one.", "The undoped values hang on the gap, and the coefficient above all on the assumption that electrons and holes have the same relaxation time. At 900 K they hold only for a perfect crystal, since a real one's defects can outnumber so few carriers. At 900 K the coefficient can be tens of μV/K off, since the sums count no state over 18 kT from the Fermi level. At 300 and 600 K the gap is too wide for the sums to give them.", "The values without an axis are for grains of all orientations side by side. It can conduct under 5% as well along a and along c as it does at best, so the coefficient there is of little use."]}, "run_times": {"this_property": ["r²SCAN single point, 2 runs (6 atoms): 6 s (48 k-points) and 11 s (200 k-points) on 4 vCPUs (AMD EPYC).", "r²SCAN single point with band energies, 4 runs (6 atoms, 48 k-points): from 9 s (bands at 30 k-points) to 18 s (bands at 80 k-points) on 4 vCPUs (AMD EPYC), summing to 50 s.", "r²SCAN+SOC single point with band energies, 6 runs (6 atoms, 48 k-points): from 17 s (bands at 40 k-points) to 36 s (bands at 131 k-points) on 16 vCPUs (Intel Xeon), summing to 2.9 min.", "r²SCAN+SOC single point with band energies (6 atoms, 48 k-points, bands at 11 k-points): 25 s on 4 vCPUs (Intel Xeon).", "Gaussian-process model of a hybrid's correction to the bands, 3 runs: 2 s each on 4 vCPUs (Intel Xeon), summing to 6 s.", "HSE06+SOC single point with band energies, 2 runs (6 atoms, 32 k-points, light settings): 62 s (bands at 18 k-points) and 2.3 min (bands at 13 k-points) on 16 vCPUs (Intel Xeon).", "BoltzTraP2, band interpolation and Boltzmann transport (6 atoms, 6 bands, 650 irreducible k-points): 28 s on 4 vCPUs (Intel Xeon).", "BoltzTraP2, band interpolation and search for valleys (6 atoms, 6 bands, 650 irreducible k-points): 18 s on 4 vCPUs (Intel Xeon).", "Together these used 1.8 vCPU-hours."]}}